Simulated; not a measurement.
{"formula": "Ca3InP3", "space_group": "Pnma", "property": "point defect", "of": {"defect": "interstitial H"}, "method": {"name": "DD-RSH-CAM supercell at one k-point, with the atoms held where r²SCAN left them after a search in PBEsol, and corrected for its size", "program": "VASP 6.6.1, with our DFT code for the band gap and the permittivities, and pydefect 0.10.1 for the correction", "known_error": "Hydrogen's levels were 0.13 eV from measured ones on average in eight semiconductors."}, "notes": ["Charges from +1 to −1 were calculated, in a supercell of 84 atoms whose images lie 12.1 Å apart. There, at one mean-value k-point, away from Γ, VASP relaxed twelve defect structures with PBEsol, and then, with r²SCAN, the best at each charge that the defect held. A relaxation stops, often at its first step in the second functional, once it is predicted to gain under 4 meV more in the first or 8 meV in the second, and that gain is counted. One that runs out of steps may have up to 50 meV left. The size correction (after Kumagai and Oba) uses a static permittivity of 16 to 22 by axis.", "VASP then ran DD-RSH-CAM on four of the defect's structures and on the perfect cell, with the atoms held. Those are the states that were stable in r²SCAN or might become so, and the hybrid hasn't tested any other charge. The valence-band top is the perfect cell's highest level, moved by r²SCAN's step from its k-point to the true top, and the gap of 1.8 eV is DD-RSH-CAM's by our DFT code. DD-RSH-CAM's share of exact exchange falls from 100% at short range to 12% at long range, which is the inverse of the crystal's electronic permittivity, and is half way between at 0.4 Å.", "Only its likeliest places were calculated, so a lower one may have been missed. Only the nearest neighbours are listed, so longer bonds may be left out.", "The remaining notes are on the crystal's structure and ground state.", "The gap in r²SCAN is typically 20 to 30% too narrow, by our tests."], "values": {"host_band_gap_eV": 1.82, "stable_charges": [1, -1], "transition_levels": [{"charges": "+1/-1", "above_valence_band_eV": 1.26, "below_conduction_band_eV": 0.56}]}, "structure": {"cell": {"a": 12.064, "b": 4.145, "c": 13.512}, "sites": [["Ca", "4c", 0.0665, 0.25, 0.1016], ["Ca", "4c", 0.2698, 0.25, 0.2896], ["Ca", "4c", 0.3471, 0.25, 0.0053], ["In", "4c", 0.0508, 0.25, 0.7], ["P", "4c", 0.0511, 0.25, 0.367], ["P", "4c", 0.1028, 0.25, 0.8865], ["P", "4c", 0.2526, 0.25, 0.6287]], "relaxed_in": "r²SCAN", "starting_structure": "a calculated one from the Materials Project"}, "ground_state": {"method": "r²SCAN", "program": "our DFT code", "energy_above_hull_meV_per_atom": 0, "magnetic_order": "none"}, "notes_on_the_results": {"notes": ["As the Fermi level rises through the gap, the defect's charge goes from +1 to −1. (+1/−1) lies 1.26 eV above the valence-band top and 0.56 eV below the conduction-band bottom. It takes more than one electron at once (negative U), and there the charge 0 lies 0.55 eV higher by a hydrogen-like estimate.", "Counting from the valence-band top, the study from r²SCAN's energies, in HSE06's gap of 1.7 eV, has (+1/−1) at 1.12 eV. That puts (+1/−1) 0.56 eV below HSE06's conduction-band bottom.", "At a charge of +1, it has 1 P at 1.45 Å. At a charge of −1, it has 3 Ca at 2.14 to 2.17 Å."]}, "run_times": {"this_property": ["Our DFT code, r²SCAN DFPT permittivity and Born charges with their ground state (28 atoms, 40 k-points, 176-point k-mesh for the density and further k-points of its own for the field's response): 4.3 min on 16 vCPUs (AMD EPYC).", "Our DFT code, RPA@r²SCAN dielectric matrix at one q-point with its ground state (28 atoms, 2 k-points, 2,819 empty bands, 100 eV screening cutoff): 7.5 min on 16 vCPUs (Intel Xeon).", "Our DFT code, DD-RSH-CAM single point (28 atoms, 12 k-points): 3.7 min on 32 vCPUs (Intel Xeon).", "Our DFT code, DD-RSH-CAM's screened stand-in single point with band energies (28 atoms, 12 k-points, bands at 1 k-point): 3.7 min on 32 vCPUs (Intel Xeon).", "Our DFT code, r²SCAN single point (28 atoms, 20 k-points): 23 s on 4 vCPUs (Intel Xeon 6975P-C).", "Our DFT code, HSE06 single point with band energies (28 atoms, 12 k-points, bands at 1 k-point): 2.0 min on 32 vCPUs (Intel Xeon).", "Our DFT code, r²SCAN single point with band energies (28 atoms, 32 k-points, bands at 4 k-points): 13 s on 16 vCPUs (Intel Xeon).", "Our DFT code, r²SCAN DFPT Γ-point phonons, permittivity and Born charges with their ground state (28 atoms, 40 k-points, 176-point k-mesh for the density and further k-points of its own for the field's response): 7.5 min on 16 vCPUs (AMD EPYC).", "pydefect, finite-size charge corrections, 20 runs: 2 to 5 s each on 4 vCPUs (AMD EPYC), summing to 52 s.", "Its runs, timed or not, include those on the perfect crystal, and the semilocal search for the defect's structures."]}}